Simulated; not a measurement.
{"series": "Ions by the loss of H from SiH2FX, in the gas", "what_changes": "the ligand X", "about": "These values are gathered from the members' own records, and the series may have further members that aren't given here. A pair of members is compared in the methods that have both. The methods disagree on it if two put it in opposite orders, each by more than any stated margin, and it's otherwise too close to tell if one is within that margin. Signs are counted likewise. A percentage is null where the mean size is within the margin. Agreement between methods doesn't show that they're right.", "quantities": [{"quantity": "the threshold at 0 K of dissociative attachment, with the electron on what is lost, in eV", "methods_and_checks": ["A threshold is the least energy that an electron has to bring for the parts at rest, with no barrier or resonance calculated, and a negative one means that the step gives out energy. Single points in PySCF, in a triple-zeta basis with diffuse functions (quadruple zeta for CCSD(T)), on ωB97X-D3(BJ) structures, with a shared spin–orbit shift and, unless the value is vertical, zero-point energy. A member may never have been made. Each ion has the lowest form that any start reached. Other isomers weren't searched for, and may lie lower. Thresholds of attachment aren't checked against measurements."], "members": [{"member": "e⁻ + SiH2FCl → SiHFCl + H⁻ (X = Cl)", "ωB97M-V": 3.24, "PBE0-D3(BJ)": 3.19, "r²SCAN-D4": 3.1, "B2GP-PLYP-D3(BJ)": 3.39, "CCSD(T)": 3.3}, {"member": "e⁻ + SiH2FBr → SiHFBr + H⁻ (X = Br)", "ωB97M-V": 3.19, "PBE0-D3(BJ)": 3.14, "r²SCAN-D4": 3.05, "B2GP-PLYP-D3(BJ)": 3.34, "CCSD(T)": 3.25}, {"member": "e⁻ + SiH2FI → SiHFI + H⁻ (X = I)", "ωB97M-V": 3.13, "PBE0-D3(BJ)": 3.08, "r²SCAN-D4": 2.99, "B2GP-PLYP-D3(BJ)": 3.27, "CCSD(T)": 3.18}, {"member": "e⁻ + SiH2F(NsBu2) → SiHF(NsBu2) + H⁻ (X = NsBu2, di-sec-butylamido)", "ωB97M-V": 3.3, "PBE0-D3(BJ)": 3.23, "r²SCAN-D4": 3.13, "B2GP-PLYP-D3(BJ)": 3.44}], "agreement": {"margin": 0.05, "all methods": {"on_each_member's_sign": {"agree": 4, "disagree": 0}, "on_each_pair's_order": {"agree": 4, "disagree": 0, "too_close_to_tell": 2}}, "PBE0-D3(BJ) against ωB97M-V": {"on_each_member's_sign": {"agree": 4, "disagree": 0}, "on_each_pair's_order": {"agree": 4, "disagree": 0, "too_close_to_tell": 2}, "mean_difference": -0.055, "mean_absolute_difference_as_percent_of_the_mean_size": 1.7, "mean_absolute_difference_in_changes_between_members_as_percent_of_their_mean_size": 10.7}, "r²SCAN-D4 against ωB97M-V": {"on_each_member's_sign": {"agree": 4, "disagree": 0}, "on_each_pair's_order": {"agree": 4, "disagree": 0, "too_close_to_tell": 2}, "mean_difference": -0.147, "mean_absolute_difference_as_percent_of_the_mean_size": 4.6, "mean_absolute_difference_in_changes_between_members_as_percent_of_their_mean_size": 16.1}, "B2GP-PLYP-D3(BJ) against ωB97M-V": {"on_each_member's_sign": {"agree": 4, "disagree": 0}, "on_each_pair's_order": {"agree": 4, "disagree": 0, "too_close_to_tell": 2}, "mean_difference": 0.145, "mean_absolute_difference_as_percent_of_the_mean_size": 4.5, "mean_absolute_difference_in_changes_between_members_as_percent_of_their_mean_size": 7.1}, "CCSD(T) against ωB97M-V": {"on_each_member's_sign": {"agree": 3, "disagree": 0}, "on_each_pair's_order": {"agree": 2, "disagree": 0, "too_close_to_tell": 1}, "mean_difference": 0.0567, "mean_absolute_difference_as_percent_of_the_mean_size": 1.8, "mean_absolute_difference_in_changes_between_members_as_percent_of_their_mean_size": 9.1}}}, {"quantity": "the threshold at 0 K of dissociative ionisation, in eV", "methods_and_checks": ["A threshold is the least energy that an electron has to bring for the parts at rest, with no barrier or resonance calculated, and a negative one means that the step gives out energy. Single points in PySCF, in a triple-zeta basis with diffuse functions (quadruple zeta for CCSD(T)), on ωB97X-D3(BJ) structures, with a shared spin–orbit shift and, unless the value is vertical, zero-point energy. A member may never have been made. Each ion has the lowest form that any start reached. Other isomers weren't searched for, and may lie lower. The check that follows covers only the members that are marked as within it. On 16 measured thresholds of dissociative ionisation (of halomethanes, three hydrides and three carbonyls), ωB97M-V is off by a mean of 0.25 eV (2.1%), which passes the limit of 3% that was set beforehand, as do its trends."], "members": [{"member": "e⁻ + SiH2FCl → SiHFCl⁺ + H + 2 e⁻ (X = Cl)", "ωB97M-V": 11.92, "PBE0-D3(BJ)": 11.92, "r²SCAN-D4": 11.96, "B2GP-PLYP-D3(BJ)": 11.91, "CCSD(T)": 12.02}, {"member": "e⁻ + SiH2FBr → SiHFBr⁺ + H + 2 e⁻ (X = Br)", "ωB97M-V": 11.77, "PBE0-D3(BJ)": 11.75, "r²SCAN-D4": 11.79, "B2GP-PLYP-D3(BJ)": 11.74, "CCSD(T)": 11.86}, {"member": "e⁻ + SiH2FI → SiHFI⁺ + H + 2 e⁻ (X = I)", "ωB97M-V": 11.55, "PBE0-D3(BJ)": 11.49, "r²SCAN-D4": 11.53, "B2GP-PLYP-D3(BJ)": 11.46, "CCSD(T)": 11.58}, {"member": "e⁻ + SiH2F(NsBu2) → SiHF(NsBu2)⁺ + H + 2 e⁻ (X = NsBu2, di-sec-butylamido)", "ωB97M-V": 10.05, "PBE0-D3(BJ)": 9.94, "r²SCAN-D4": 9.96, "B2GP-PLYP-D3(BJ)": 10.01}], "agreement": {"margin": 0.05, "all methods": {"on_each_member's_sign": {"agree": 4, "disagree": 0}, "on_each_pair's_order": {"agree": 6, "disagree": 0}}, "PBE0-D3(BJ) against ωB97M-V": {"on_each_member's_sign": {"agree": 4, "disagree": 0}, "on_each_pair's_order": {"agree": 6, "disagree": 0}, "mean_difference": -0.0475, "mean_absolute_difference_as_percent_of_the_mean_size": 0.4, "mean_absolute_difference_in_changes_between_members_as_percent_of_their_mean_size": 6.3}, "r²SCAN-D4 against ωB97M-V": {"on_each_member's_sign": {"agree": 4, "disagree": 0}, "on_each_pair's_order": {"agree": 6, "disagree": 0}, "mean_difference": -0.0125, "mean_absolute_difference_as_percent_of_the_mean_size": 0.4, "mean_absolute_difference_in_changes_between_members_as_percent_of_their_mean_size": 7.4}, "B2GP-PLYP-D3(BJ) against ωB97M-V": {"on_each_member's_sign": {"agree": 4, "disagree": 0}, "on_each_pair's_order": {"agree": 6, "disagree": 0}, "mean_difference": -0.0425, "mean_absolute_difference_as_percent_of_the_mean_size": 0.4, "mean_absolute_difference_in_changes_between_members_as_percent_of_their_mean_size": 4.3}, "CCSD(T) against ωB97M-V": {"on_each_member's_sign": {"agree": 3, "disagree": 0}, "on_each_pair's_order": {"agree": 3, "disagree": 0}, "mean_difference": 0.0733, "mean_absolute_difference_as_percent_of_the_mean_size": 0.6, "mean_absolute_difference_in_changes_between_members_as_percent_of_their_mean_size": 18.9}}}, {"quantity": "the threshold at 0 K of dissociative attachment, with the electron on what remains, in eV", "methods_and_checks": ["A threshold is the least energy that an electron has to bring for the parts at rest, with no barrier or resonance calculated, and a negative one means that the step gives out energy. Single points in PySCF, in a triple-zeta basis with diffuse functions (quadruple zeta for CCSD(T)), on ωB97X-D3(BJ) structures, with a shared spin–orbit shift and, unless the value is vertical, zero-point energy. A member may never have been made. Each ion has the lowest form that any start reached. Other isomers weren't searched for, and may lie lower. Thresholds of attachment aren't checked against measurements."], "members": [{"member": "e⁻ + SiH2FCl → SiHFCl⁻ + H (X = Cl)", "ωB97M-V": 1.84, "PBE0-D3(BJ)": 1.82, "r²SCAN-D4": 1.92, "B2GP-PLYP-D3(BJ)": 1.94, "CCSD(T)": 1.96}, {"member": "e⁻ + SiH2FBr → SiHFBr⁻ + H (X = Br)", "ωB97M-V": 1.65, "PBE0-D3(BJ)": 1.63, "r²SCAN-D4": 1.73, "B2GP-PLYP-D3(BJ)": 1.74, "CCSD(T)": 1.75}, {"member": "e⁻ + SiH2FI → SiHFI⁻ + H (X = I)", "ωB97M-V": 1.41, "PBE0-D3(BJ)": 1.4, "r²SCAN-D4": 1.49, "B2GP-PLYP-D3(BJ)": 1.51, "CCSD(T)": 1.52}, {"member": "e⁻ + SiH2F(NsBu2) → SiHF(NsBu2)⁻ + H (X = NsBu2, di-sec-butylamido)", "ωB97M-V": 2.51, "PBE0-D3(BJ)": 2.49, "r²SCAN-D4": 2.54, "B2GP-PLYP-D3(BJ)": 2.62}], "agreement": {"margin": 0.05, "all methods": {"on_each_member's_sign": {"agree": 4, "disagree": 0}, "on_each_pair's_order": {"agree": 6, "disagree": 0}}, "PBE0-D3(BJ) against ωB97M-V": {"on_each_member's_sign": {"agree": 4, "disagree": 0}, "on_each_pair's_order": {"agree": 6, "disagree": 0}, "mean_difference": -0.0175, "mean_absolute_difference_as_percent_of_the_mean_size": 0.9, "mean_absolute_difference_in_changes_between_members_as_percent_of_their_mean_size": 0.9}, "r²SCAN-D4 against ωB97M-V": {"on_each_member's_sign": {"agree": 4, "disagree": 0}, "on_each_pair's_order": {"agree": 6, "disagree": 0}, "mean_difference": 0.0675, "mean_absolute_difference_as_percent_of_the_mean_size": 3.6, "mean_absolute_difference_in_changes_between_members_as_percent_of_their_mean_size": 4.3}, "B2GP-PLYP-D3(BJ) against ωB97M-V": {"on_each_member's_sign": {"agree": 4, "disagree": 0}, "on_each_pair's_order": {"agree": 6, "disagree": 0}, "mean_difference": 0.1, "mean_absolute_difference_as_percent_of_the_mean_size": 5.4, "mean_absolute_difference_in_changes_between_members_as_percent_of_their_mean_size": 1.7}, "CCSD(T) against ωB97M-V": {"on_each_member's_sign": {"agree": 3, "disagree": 0}, "on_each_pair's_order": {"agree": 3, "disagree": 0}, "mean_difference": 0.11, "mean_absolute_difference_as_percent_of_the_mean_size": 6.7, "mean_absolute_difference_in_changes_between_members_as_percent_of_their_mean_size": 4.7}}}]}